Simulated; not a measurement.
{"conductor": "CoSi2 (fluorite)", "boundary": "Σ59 (7-13)[11-2] symmetric tilt boundary", "disorientation_deg": 46.0, "series": ["The resistance of grain boundaries in CoSi2 (fluorite): symmetric tilt about [11-2]", "The resistance of the Σ59 (7-13)[11-2] symmetric tilt boundary in cubic conductors"], "method": "Landauer transmission at zero bias between two semi-infinite perfect crystals, from plane-wave PAW DFT in our DFT code, in r²SCAN, PBEsol and LAK (the meta-GGA of Lebeda, Aschebrock and Kümmel), all on one structure. The junction's potential comes from a slab of 210 atoms, with about 15 Å or more of each crystal, k-points that span 57 Å or more, Fermi–Dirac occupations at 300 K and no search for lower electronic states. Each crystal's potential comes from a bulk run of its own. The plane waves fade out smoothly around 510 eV in r²SCAN, 390 eV in PBEsol and 570 eV in LAK. The conductance per area, G, is averaged over the electrons' energies at 300 K, with the atoms at rest, and is summed over 393 inequivalent k-points in r²SCAN, which the program refined. With G₁ and G₂ the perfect crystals' ballistic conductances, the specific resistance is 1/G − (1/G₁ + 1/G₂)/2, a formula that takes the arriving electrons' directions to be randomised. 1 fΩ m² is 10⁻¹⁵ Ω m². In r²SCAN, PBEsol and LAK we left out the program's second self-consistent run, at 300 K and on refined k-points.", "structure_found_by": "The clean boundary is flat, ordered and at 0 K. 3,190 trials on interatomic potentials, ranked by the learned potential PET-MAD, proposed its forms, at the crystal's own composition. r²SCAN relaxed the best in a periodic bicrystal, whose boundaries are about 13 Å apart, and this is the lowest that ended soundly, or the simplest that ties with it. It was then set between two perfect crystals at r²SCAN's lattice, which were held at the offset of that bicrystal's grains, and r²SCAN relaxed the 18 Å between them again, in a slab with about 7 Å or more of each.", "tests": "On 15 ordered grain boundaries in 11 conductors, 25 Å of each crystal in the slab changed the resistance by at most 0.5%. Relaxing a region about 10 Å thicker around each of those boundaries changed its resistance by at most 2%. As a second code, SIESTA with TBtrans repeated 200 of our smaller ordered boundaries in PBEsol, on the same structures and by the same formula. Of those, 95 had a guest, and 183 were drawn at random. It gave no result on 2 more. Our DFT code's whole resistance differed from SIESTA's by a median 1.3%, and by at most 20%.", "lab_check": "We found no usable measurement of the resistance of a boundary or fault in such a compound. On elemental metals' clean boundaries this method missed its lab check, as in earlier studies, since real polycrystals resisted up to several times as much.", "doubts": ["Some of these results are doubtful; see the notes after them."], "results": {"r²SCAN": {"specific_resistance_fOhm_m2": 2.02, "conductance_per_fOhm_m2": 0.3056, "perfect_crystal's_ballistic_conductance_per_fOhm_m2": 0.799, "percent_of_channels_reflected": 61.7, "program's_estimate_of_the_k_sum's_error_in_the_conductance_percent": 0.6}, "PBEsol": {"specific_resistance_fOhm_m2": 1.96, "conductance_per_fOhm_m2": 0.313, "perfect_crystal's_ballistic_conductance_per_fOhm_m2": 0.808, "percent_of_channels_reflected": 61.3, "program's_estimate_of_the_k_sum's_error_in_the_conductance_percent": 0.6}, "LAK": {"specific_resistance_fOhm_m2": 2.08, "conductance_per_fOhm_m2": 0.299, "perfect_crystal's_ballistic_conductance_per_fOhm_m2": 0.793, "percent_of_channels_reflected": 62.3, "program's_estimate_of_the_k_sum's_error_in_the_conductance_percent": 0.6}}, "range_across_methods_as_percent_of_their_mean": 6.2, "resistivity_that_one_such_boundary_across_a_line_every_10_nm_would_add_uOhm_cm": {"r²SCAN": 20.2, "PBEsol": 19.6, "LAK": 20.8}, "copper_calculated_likewise": {"boundary": "Σ5 (210)[001] symmetric tilt boundary", "specific_resistance_fOhm_m2": {"r²SCAN": 0.142, "PBEsol": 0.14, "LAK": 0.146}, "this_boundary's_over_that": {"r²SCAN": 14, "PBEsol": 14, "LAK": 14}}, "the_boundary": {"about": "In r²SCAN, for the clean boundary in the periodic bicrystal. A bond joins unlike atoms within 2.88 Å. An atom is disturbed if its neighbours lie, as a root mean square, over a tenth of the shortest bond from their places in either grain.", "lattice_constants_A": [5.316, 5.316, 5.316], "energy_J_m2": 1.243, "excess_volume_A3_per_A2": 0.07, "repeat's_area_A2": 54.3, "the_boundary's_plane_is": "no mirror or glide plane", "disturbed_atoms_per_nm2": 59.0, "net_bonds_missing_per_nm2": 5.5, "shortest_distances_A": {"bicrystal": {"Co–Co": 2.7, "Co–Si": 2.18, "Si–Si": 2.36}, "bulk": {"Co–Co": 3.76, "Co–Si": 2.3, "Si–Si": 2.66}}}, "its_electrons": {"method": "r²SCAN", "percent_reflected_at_0.15_eV_below_the_Fermi_level_at_it_and_0.15_eV_above": [61, 62, 63], "least_and_most_Bader_charge_e": {"between_the_crystals": {"Co": [-1.26, -0.56], "Si": [0.31, 0.73]}, "in_the_lower_crystal": {"Si": 0.58, "Co": -1.16}}}, "structure": {"repeat_in_the_plane_A": [[6.5102, 0.0, 0.0], [1.085, 8.3343, 0.0]], "lower_crystal": {"fills_the_heights_below_A": 3.279, "vectors_A": [[-6.5102, 0.0, 0.0], [-1.085, -8.3343, 0.0], [-1.085, 3.5315, 0.692]], "atoms_A": [["Co", 3.475, 5.727, 4.749], ["Si", 3.475, 7.422, 6.306], ["Si", 3.475, 10.812, 9.42]]}, "atoms_between_A": [["Co", 6.728, 7.002, 3.375], ["Si", 2.392, 1.633, 3.535], ["Si", 2.393, 7.557, 3.883], ["Co", 4.561, 2.192, 4.055], ["Si", 1.313, 5.166, 4.218], ["Si", 6.73, 2.753, 4.572], ["Co", 3.485, 5.726, 4.752], ["Si", 5.631, 0.355, 4.945], ["Si", 5.645, 6.308, 5.286], ["Co", 1.308, 0.917, 5.434], ["Si", 4.562, 3.885, 5.62], ["Si", 3.475, 1.478, 5.948], ["Co", 6.739, 4.461, 6.113], ["Si", 3.483, 7.419, 6.301], ["Si", 2.398, 5.018, 6.646], ["Co", 5.627, 7.999, 6.896], ["Si", 1.3, 2.62, 6.984], ["Si", 0.23, 0.2, 7.319], ["Co", 3.479, 3.151, 7.53], ["Si", 6.769, 6.149, 7.665], ["Si", 5.667, 3.753, 8.015], ["Co", 2.428, 6.727, 8.223], ["Si", 4.504, 1.337, 8.464], ["Si", 4.573, 7.319, 8.821], ["Co", 6.695, 1.878, 8.864], ["Si", 3.511, 4.883, 8.992], ["Si", 2.387, 2.463, 9.405], ["Co", 5.726, 5.468, 9.587], ["Si", 1.319, 0.062, 9.766], ["Si", 1.352, 6.079, 10.137], ["Si", 6.759, 3.541, 10.47], ["Co", 3.399, 0.678, 10.648], ["Si", 5.655, 1.087, 10.706], ["Co", 2.438, 4.267, 10.915], ["Si", 5.734, 7.07, 11.217], ["Si", 4.55, 4.763, 11.28], ["Co", 1.453, 7.801, 11.864], ["Si", 2.123, 2.348, 11.952], ["Si", 2.503, 5.85, 12.445], ["Co", 6.463, 2.144, 12.462], ["Si", 3.739, 7.941, 12.536], ["Si", 4.243, 1.65, 12.869], ["Co", 4.776, 5.96, 13.111], ["Si", 5.423, 3.834, 13.367], ["Si", 6.784, 6.692, 13.575], ["Co", 3.154, 3.694, 13.577], ["Si", 6.318, 0.585, 14.026], ["Si", 1.007, 3.015, 14.338], ["Co", 5.111, 8.309, 14.428], ["Si", 2.0, 5.336, 14.774], ["Co", 6.291, 4.943, 15.101], ["Si", 3.072, 7.845, 15.199], ["Si", 3.098, 1.912, 15.324], ["Si", 4.155, 4.299, 15.702], ["Co", 0.896, 1.333, 15.868], ["Si", 5.202, 6.702, 16.112], ["Si", 5.197, 0.745, 16.386], ["Co", 3.015, 6.105, 16.598], ["Si", 6.315, 3.196, 16.719], ["Si", 0.84, 5.567, 17.12], ["Co", 4.137, 2.607, 17.214], ["Si", 1.956, 7.984, 17.5], ["Si", 1.968, 2.032, 17.801], ["Co", 6.296, 7.418, 17.972], ["Si", 3.048, 4.419, 18.162], ["Si", 4.122, 6.841, 18.498], ["Co", 0.867, 3.871, 18.636], ["Si", 4.132, 0.93, 18.825], ["Si", 5.206, 3.304, 19.158], ["Co", 1.97, 0.35, 19.371], ["Si", 6.296, 5.709, 19.532], ["Si", 7.382, 8.121, 19.882], ["Co", 4.129, 5.142, 20.043], ["Si", 0.869, 2.186, 20.212], ["Si", 1.949, 4.581, 20.56], ["Co", 5.212, 1.625, 20.734], ["Si", 3.039, 6.978, 20.915], ["Si", 3.046, 1.059, 21.267], ["Co", 0.868, 6.418, 21.432], ["Si", 4.121, 3.452, 21.6]], "upper_crystal": {"fills_the_heights_above_A": 21.778, "vectors_A": [[6.5102, 0.0, 0.0], [1.085, 8.3343, 0.0], [1.085, -3.5315, 0.692]], "atoms_A": [["Co", 4.121, 2.607, 17.28], ["Si", 4.121, 0.912, 18.837], ["Si", 4.121, -2.478, 21.951]]}}, "notes_on_the_results": {"doubts": ["Few or none of the search's random starts led straight to this form, so a lower one may well exist."]}, "run_times": ["r²SCAN relaxation between two leads, in our DFT code (140 atoms): 12 s on one H200.", "r²SCAN transmission in our DFT code (210 atoms): 4,348 s on 32 vCPUs (Intel Xeon).", "PBEsol transmission in our DFT code (210 atoms): 1,449 s on 32 vCPUs (AMD EPYC).", "LAK transmission in our DFT code, in which at least one calculation stopped for want of memory (210 atoms): 588 s on 32 vCPUs (Intel Xeon).", "LAK transmission in our DFT code (210 atoms): 198 s on one H100."]}